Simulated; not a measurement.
{"formula": "LaAuZn3", "space_group": "Cmcm", "property": "electric field gradients and quadrupole couplings", "method": {"name": "r²SCAN", "program": "dft", "known_error": "These runs use's own PAW data, which differ from the ground state's."}, "notes": ["The gradients are for atoms at rest. Vzz is the tensor's principal value of largest size. A coupling is the size of eQVzz/h, for the isotope's tabulated quadrupole moment Q (Stone, IAEA, INDC(NDS)-0833, 2021). A site's number counts its element's sites in the structure's order.", "Spin–orbit coupling is left out, which can move the gradients at and beside Au. In our tests it moved some heavy elements' by next to nothing, and Bi's in Bi₂Se₃ by over half."], "caution": "Some of these results are doubtful; see the notes after them.", "structure": {"cell": {"a": 6.354, "b": 10.518, "c": 5.97}, "sites": [["La", "4c", 0, 0.2682, 0.25], ["Au", "4c", 0, 0.6113, 0.25], ["Zn", "4c", 0, 0.8543, 0.25], ["Zn", "8e", 0.2125, 0, 0]], "relaxed_in": "r²SCAN", "starting_structure": "a calculated one from the Alexandria database"}, "values": {"sites": {"La": {"Vzz_1e21_V_per_m2": 3.91, "asymmetry": 0.97, "isotope": "139La", "quadrupole_coupling_size_MHz": 19.5, "highest_NQR_line_MHz": 3.75}, "Au": {"Vzz_1e21_V_per_m2": 14.1, "asymmetry": 0.43, "Vzz_axis": "along c", "isotope": "197Au", "quadrupole_coupling_size_MHz": 187, "highest_NQR_line_MHz": 96.1}, "Zn1": {"Vzz_1e21_V_per_m2": 1.36, "asymmetry": 0.28, "isotope": "67Zn", "quadrupole_coupling_size_MHz": 4.01, "highest_NQR_line_MHz": 1.18}, "Zn2": {"Vzz_1e21_V_per_m2": 2.21, "asymmetry": 0.19, "isotope": "67Zn", "quadrupole_coupling_size_MHz": 6.51, "highest_NQR_line_MHz": 1.94}}}, "ground_state": {"method": "r²SCAN", "program": "dft", "energy_above_hull_meV_per_atom": 11, "magnetic_order": "none"}, "notes_on_the_results": {"notes": ["By Löwdin's projections in the DFT code, Au's d orbitals hold 9.69 electrons, and dxy + dx²−y² − (dxz + dyz)/2 − dz² is +0.01, with z along the axis of Vzz. These counts move charge from anions to cations, so they compare only between sites with like neighbours, and to about 0.03 electron. A positive imbalance makes Vzz more positive, but uneven p orbitals, which aren't counted, often outweigh it.", "The gradient at Au is less sure than the known error says. Those of linear gold(I) were 11 to 38% too small, and those of square-planar gold(III) up to 1.9 mm/s off, most of all where the measured one is near zero.", "At La, Zn1 and Zn2, a coarser mesh of k-points may change the gradient by up to a quarter, or by 0.04 × 10²¹ V/m² where it is small.", "Where the asymmetry is near 1, Vzz's sign and axis say little."]}, "run_times": {"this_property": ["r²SCAN single point with electric field gradients (10 atoms, 2,112 k-points): 3.7 min on 4 vCPUs (Intel Xeon).", "r²SCAN single point with electric field gradients on a coarser k-mesh as a check (10 atoms, 972 k-points): 42 s on 4 vCPUs (Intel Xeon).", "r²SCAN single point (10 atoms, 448 k-points): 48 s on 4 vCPUs (AMD EPYC).", "Together these used 21 vCPU-minutes."]}}